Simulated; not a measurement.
{"formula": "RbAsSe2", "space_group": "C2/c", "property": "orbital make-up of the electronic states", "method": {"name": "r²SCAN+rVV10, with Löwdin's projections of the states", "program": "our DFT code", "known_error": "In our tests on 61 crystals, our DFT code and VASP agreed within 0.05 eV on a centre and 1 point on a share nine times in ten, but another choice of orbitals often changes a share by 10 to 60% of itself, and typically moves a centre by 0.1 eV, or by 0.3 for an early metal's d and 0.7 for a metal's p."}, "notes": ["Our DFT code projects the states on free atoms' orbitals, made orthogonal by Löwdin's method, and our own script averages over energy, so counts and shares are approximate.", "A shell's centre is the mean energy of the middle 80% of its filled states, over all its element's atoms, and its marks are the means around their 10% and 90% points. Its count includes its share of the bonds, so a formally empty shell has one too.", "Energies are from the valence-band top, and states are counted down to −17 eV. A shell may have gaps between its marks, so its centre is a mean and needn't be a level. Weight in a distant band can pull a mark far out, and the centre too.", "The shares of the highest filled and the lowest empty state are means over any states that are degenerate with them. Those within 0.3 eV can differ, since a flatter band nearby can outweigh that state.", "The rest of the states lies in shells that aren't named, such as most elements' outer s, or in no orbital, as between the atoms. Most metals' empty p shells aren't projected on, so their neighbours' counts and shares take in part of that weight.", "These states are calculated without spin–orbit coupling, which would split Rb 4p and Se 4p.", "The remaining notes are on the crystal's structure and ground state.", "The gap in r²SCAN+rVV10 is typically 20 to 30% too narrow, by our tests."], "structure": {"cell": {"a": 23.221, "b": 9.885, "c": 9.393, "beta": 102.15}, "sites": [["Rb", "4e", 0, 0.0112, 0.25], ["Rb", "4e", 0, 0.4666, 0.25], ["Rb", "8f", 0.2001, 0.0793, 0.3315], ["As", "8f", 0.1077, 0.2983, 0.6503], ["As", "8f", 0.1523, 0.3574, 0.0479], ["Se", "8f", 0.0569, 0.2774, 0.9952], ["Se", "8f", 0.1031, 0.0803, 0.5586], ["Se", "8f", 0.1494, 0.4061, 0.4608], ["Se", "8f", 0.1958, 0.2804, 0.8469]], "relaxed_in": "r²SCAN+rVV10", "starting_structure": "a measured one from the Crystallography Open Database"}, "values": {"filled_shells": {"Rb 4p": {"electrons_per_atom": 6.0, "centre_eV": -10.5, "lower_mark_eV": -10.8, "upper_mark_eV": -10.1}, "As 4s": {"electrons_per_atom": 1.8, "centre_eV": -10.43, "lower_mark_eV": -14.5, "upper_mark_eV": -3.9}, "As 4p": {"electrons_per_atom": 2.9, "centre_eV": null, "lower_mark_eV": null, "upper_mark_eV": -1.3}, "Se 4p": {"electrons_per_atom": 4.6, "centre_eV": -1.86, "lower_mark_eV": -5.2, "upper_mark_eV": -0.3}}, "shares_within_0.3_eV_of_the_valence_band_top_percent": {"Se 4p": 85, "As 4p": 8, "As 4s": 4, "the rest": 3}, "shares_within_0.3_eV_of_the_conduction_band_bottom_percent": {"As 4p": 44, "Se 4p": 37, "As 4s": 5, "the rest": 14}, "shares_of_the_highest_filled_state_percent": {"Se 4p": 80, "As 4p": 13, "As 4s": 5, "the rest": 3}, "shares_of_the_lowest_empty_state_percent": {"As 4p": 42, "Se 4p": 37, "As 4s": 7, "the rest": 14}}, "ground_state": {"method": "r²SCAN+rVV10", "program": "our DFT code", "energy_above_hull_meV_per_atom": 0, "magnetic_order": "none"}, "notes_on_the_results": {"notes": ["Part of As 4p lies far down, among the s bands, which pull its lower mark down to −10.4 eV, and can pull its centre too, which comes out at −3.73 eV, so neither is given as a value.", "The highest energy at which Rb 4p holds most of the states is −10.07 eV, and the next band begins 0.15 eV above that."]}, "run_times": {"this_property": ["Our DFT code, r²SCAN+rVV10 single point with density of states (32 atoms, 3×3×3 k-mesh, 6×6×6 k-mesh for the density of states): 3.8 min on 16 vCPUs (AMD EPYC)."]}}